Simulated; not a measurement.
{"formula": "Bi2O2S", "space_group": "I4/mmm", "property": "Bader charges", "method": {"name": "r²SCAN, with Bader's analysis of the density", "program": "our DFT code", "known_error": "In our tests on over 100 crystals, our DFT code's and VASP's mean charges of an element differed by 0.01 e in the median, and by about 0.3 e at most, in perchlorates, where our DFT code's match a calculation with all the electrons."}, "notes": ["A Bader charge is not an oxidation state: in a salt it's usually smaller, and in an alloy it also counts how the atoms share the space.", "Our own script averages the atoms' charges, and gives any maximum of the density on a bond between two like atoms of a non-metal or metalloid to those atoms.", "The values leave out spin–orbit coupling.", "The remaining notes are on the crystal's structure and ground state.", "Without spin–orbit coupling, the gap in r²SCAN of a compound of Pb, Bi or Po can be far wider than the real one, as it is in PbTe and Bi₂Te₃.", "With spin–orbit coupling a gap in r²SCAN is usually too narrow, so it needn't be nearer the real one than the gap without."], "structure": {"cell": {"a": 3.839, "c": 12.029}, "sites": [["Bi", "4e", 0, 0, 0.356], ["O", "4d", 0, 0.5, 0.25], ["S", "2a", 0, 0, 0]], "relaxed_in": "r²SCAN", "starting_structure": "a calculated one from the Alexandria database"}, "values": {"mean_charges_e": {"Bi": 1.81, "O": -1.24, "S": -1.15}, "mean_basin_volumes_Å3": {"Bi": 18.4, "O": 12.1, "S": 27.5}}, "ground_state": {"method": "r²SCAN", "program": "our DFT code", "energy_above_hull_meV_per_atom": 0, "magnetic_order": "none"}, "run_times": {"this_property": ["Our DFT code, r²SCAN single point with Bader charges (5 atoms, 400 k-points): 5 s on 4 vCPUs (AMD EPYC)."]}}